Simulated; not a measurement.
{"material": "amorphous SiO₂/largely crystalline HfO₂ with an oxide layer of 75% Sn and 25% Ti", "family": "dipole layers between amorphous silica and largely crystalline hafnia", "design": {"dopant": "Ti", "codopant": "Sn", "share": 75}, "added_cations_1e14_per_cm2": {"Sn": 5.44, "Ti": 1.81}, "method": "Learned potentials made this structure. NEP89 quenched the two films, and PET-MAD relaxed them, and then, with every mass set to 25 u, melted the middle of the stack at 5000 K, held it at 3200 K for 4.5 ps, cooled it to 1400 K in 9 ps and then to 100 K, and relaxed it. r²SCAN at 500 eV (PAW, Γ point, dipole correction) then relaxed it for up to 12 steps, towards 0.12 eV/Å. Atoms tagged 0 stayed where the potentials put them, and those tagged 2 moved as one body. The undoped stacks' and crystalline oxides' values were calculated beforehand in the DFT code, with the same PAW files. A threshold shift is the vacuum step of a blank, which is the same stack with a layer of HfO₂, less this stack's.", "check_against_measurements": "This method missed its check: for six elements, differences between mean shifts were 0.32 V off, where 0.25 was allowed and predicting no change gives 0.44. That supports a large change's direction, and not its size. The other quantities are unchecked. No measured shift was compared for Sn. Measured with Ti alone, in other stacks: about +0.25 V for 1 nm of its oxide (Maeng et al., Applied Physics Letters 96, 082905, 2010).", "limits": "There is no silicon channel, gate metal or fixed charge, and the layer was put at the interface by hand. The potentials have no explicit long-range electrostatics. PET-MAD's energies favour large dipoles more than r²SCAN's do, so it probably exaggerates differences between layers. The slab's free faces can set its gap. The melt's height is fixed by an assumed volume for each oxide, which the added thickness mostly repeats.", "note": "This is one small glass. Its step scatters from glass to glass by 0.6 to 1.2 V, depending on the layer, so only the mean of many is a prediction. A state's shares are as the DFT code divides it among the atoms, and another division would give other shares.", "zero_of_the_shifts": "The blank only adds HfO₂ to HfO₂, which should shift nothing, yet its vacuum step lies 0.26 ± 0.05 V from that of the stack with no layer, for an unknown cause. So the zero of these shifts is unsure by about that much, and those from the blank were mostly more negative than the measured ones. This layer's mean shift is negative from the blank and positive from the stack with no layer, so the calculation doesn't show which way it moves a threshold.", "threshold_shift_of_all_cells_V": {"mean": -0.177, "standard_error": 0.064, "cells": 120, "mean_from_the_stack_with_no_layer": 0.059}, "r2SCAN": {"vacuum_step_hafnia_less_silica_eV": -1.543, "slab_gap_eV": 3.069, "highest_filled_state_shares": {"Si": 0.0, "O": 0.96, "Hf": 0.04, "Sn": 0.01, "Ti": 0.0}, "lowest_empty_state_shares": {"Si": 0.01, "O": 0.53, "Hf": 0.04, "Sn": 0.31, "Ti": 0.11}, "threshold_shift_V": 0.582, "largest_force_left_eV_per_angstrom": 0.107, "dopants": {"Sn": {"effective_coordination_number": 5.16, "oxygen_bond_angstrom": 2.045, "share_of_its_oxygens_on_Si": 0.17, "share_of_its_oxygens_on_Hf": 0.58}, "Ti": {"effective_coordination_number": 4.02, "oxygen_bond_angstrom": 1.839, "share_of_its_oxygens_on_Si": 0.44, "share_of_its_oxygens_on_Hf": 0.11}}, "Si_O_Si_bridges": 45, "oxygens_on_one_Si": 6, "O_O_bonds": 0}, "structure_from_the_learned_potentials": {"cell_angstrom": [10.5, 10.5, 29.0], "elements": "Si O Si O O Si Si O Si O O O O Si O Si O O O O Si O Si O O Si Si Si O O O O Si O O Si O O O Si O O O Si O Si O O O O O O O Si Si O O O O O O O Si Si Si O Si O O Si O O Hf Hf Hf Hf Hf O O O Hf Hf O Hf Hf O O O O O O Hf O O O O O O Hf Hf O Hf O O O O O O Hf O O O Hf O Hf O Hf Hf O O O O O Hf O Hf O O O O O Hf Hf O Hf Hf O O O O O O O O O O O O O O O Sn O Sn O O O Sn Sn O O O Ti Sn Ti Sn O O", "tags": "111100101001000000000101111000010101001010100010101100110001111111110011222122222111221121121212111112121112121222121121221212121221122121112122111111111111111111111111", "positions_angstrom": [[7.025, 4.758, 8.931], [8.286, 0.3, 12.8], [1.023, 1.102, 11.446], [0.978, 10.369, 12.47], [0.617, 8.298, 5.618], [5.634, 7.336, 8.299], [5.25, 4.088, 11.227], [6.863, 6.361, 8.749], [0.728, 9.055, 13.326], [8.092, 10.269, 7.695], [0.619, 5.64, 5.754], [4.984, 8.169, 9.533], [3.835, 1.949, 5.128], [0.667, 4.243, 6.584], [4.625, 6.351, 7.473], [8.202, 0.136, 6.1], [4.425, 3.103, 7.37], [7.179, 9.641, 5.288], [0.771, 4.534, 8.183], [8.822, 2.155, 8.329], [4.677, 1.736, 8.208], [5.679, 4.133, 9.633], [8.435, 2.931, 6.962], [2.45, 9.001, 9.543], [6.528, 4.721, 12.009], [2.989, 6.278, 11.642], [3.842, 1.485, 11.056], [1.352, 7.004, 6.214], [7.817, 1.752, 5.977], [5.42, 7.312, 5.127], [9.778, 3.491, 6.262], [10.246, 8.919, 10.02], [3.579, 0.453, 5.771], [7.688, 2.563, 11.665], [2.006, 3.444, 6.152], [3.819, 8.891, 10.409], [9.753, 10.49, 5.62], [1.272, 7.04, 7.848], [4.053, 5.078, 11.548], [5.799, 8.831, 5.693], [4.178, 10.364, 11.072], [2.869, 7.014, 5.666], [2.416, 1.854, 11.756], [7.788, 0.97, 8.743], [6.238, 1.427, 8.532], [0.658, 9.84, 6.116], [8.228, 4.5, 9.984], [2.009, 0.063, 5.561], [10.212, 6.39, 9.965], [0.725, 9.852, 7.725], [8.162, 0.48, 10.223], [10.121, 1.869, 11.624], [3.978, 0.544, 7.349], [3.627, 3.347, 5.974], [9.96, 7.638, 10.984], [1.069, 0.649, 9.905], [5.976, 8.555, 7.286], [4.214, 4.76, 5.375], [7.401, 4.099, 7.485], [7.188, 5.944, 14.59], [8.582, 7.428, 11.835], [3.764, 1.882, 9.507], [7.982, 4.137, 11.551], [1.0, 5.943, 9.065], [8.604, 1.272, 11.562], [4.897, 2.551, 11.685], [0.996, 9.67, 9.281], [1.991, 7.353, 16.389], [4.566, 9.791, 5.21], [4.319, 6.324, 5.87], [9.349, 1.767, 15.177], [2.131, 5.968, 10.25], [6.892, 4.323, 22.342], [9.479, 2.57, 23.44], [4.229, 9.572, 23.433], [2.577, 4.273, 18.484], [9.481, 9.57, 23.437], [8.332, 0.824, 23.866], [5.483, 6.071, 21.857], [2.761, 6.072, 22.052], [1.645, 4.323, 22.344], [5.284, 5.949, 19.636], [2.518, 6.288, 13.206], [0.089, 2.51, 19.815], [9.478, 6.069, 23.439], [5.523, 4.326, 23.816], [4.179, 0.549, 16.322], [6.622, 9.879, 18.183], [0.273, 7.825, 23.806], [6.712, 2.535, 18.292], [3.836, 2.73, 18.031], [1.646, 7.823, 22.336], [1.054, 6.017, 18.359], [8.331, 4.323, 23.868], [4.095, 7.72, 20.059], [0.272, 4.318, 23.814], [9.263, 2.36, 18.089], [1.373, 0.817, 20.218], [2.662, 7.677, 18.574], [2.931, 0.883, 17.778], [4.145, 9.007, 17.931], [6.894, 7.818, 22.338], [1.189, 0.753, 16.331], [2.758, 2.575, 22.056], [9.319, 0.863, 20.186], [1.45, 4.197, 20.195], [4.084, 5.629, 15.381], [0.234, 2.565, 21.858], [5.194, 2.544, 19.656], [8.013, 6.069, 22.046], [6.649, 7.786, 19.886], [5.48, 2.581, 21.857], [6.896, 0.823, 22.338], [2.758, 9.574, 22.045], [0.126, 9.708, 19.748], [5.522, 0.824, 23.805], [7.916, 0.905, 18.736], [5.239, 9.439, 19.714], [8.332, 7.816, 23.866], [1.354, 2.477, 18.193], [8.008, 2.575, 22.051], [3.082, 7.827, 23.863], [9.243, 9.924, 18.102], [4.229, 2.574, 23.442], [6.251, 5.345, 17.747], [1.643, 0.823, 22.338], [9.374, 8.065, 19.943], [3.082, 0.821, 23.864], [6.696, 7.873, 16.767], [0.231, 9.574, 21.852], [5.523, 7.823, 23.809], [8.136, 8.154, 18.242], [7.987, 4.244, 18.343], [3.082, 4.326, 23.873], [4.23, 6.073, 23.442], [10.222, 6.186, 19.855], [5.481, 9.569, 21.85], [6.572, 0.822, 20.271], [7.109, 10.344, 15.442], [6.677, 4.402, 20.147], [0.238, 6.068, 21.859], [3.71, 5.988, 18.195], [0.272, 0.818, 23.812], [8.005, 9.57, 22.056], [0.502, 7.859, 12.256], [4.669, 8.091, 15.107], [4.139, 0.699, 19.492], [1.894, 8.815, 14.418], [9.88, 7.826, 16.89], [1.545, 9.484, 18.146], [9.316, 4.426, 16.67], [0.102, 2.648, 16.481], [1.37, 7.848, 20.191], [5.848, 6.264, 15.963], [3.554, 7.81, 11.577], [9.128, 4.644, 12.532], [4.117, 4.281, 19.97], [0.194, 5.94, 16.433], [0.759, 9.215, 16.218], [1.423, 4.255, 16.386], [8.644, 6.2, 18.495], [10.366, 6.452, 14.551], [8.585, 0.281, 14.567], [8.744, 6.296, 13.508], [3.112, 7.068, 14.785], [5.464, 9.539, 16.338], [9.999, 9.422, 14.456], [9.402, 4.252, 19.858]]}, "structure_after_r2SCAN": {"cell_angstrom": [10.5, 10.5, 29.0], "elements": "Si O Si O O Si Si O Si O O O O Si O Si O O O O Si O Si O O Si Si Si O O O O Si O O Si O O O Si O O O Si O Si O O O O O O O Si Si O O O O O O O Si Si Si O Si O O Si O O Hf Hf Hf Hf Hf O O O Hf Hf O Hf Hf O O O O O O Hf O O O O O O Hf Hf O Hf O O O O O O Hf O O O Hf O Hf O Hf Hf O O O O O Hf O Hf O O O O O Hf Hf O Hf Hf O O O O O O O O O O O O O O O Sn O Sn O O O Sn Sn O O O Ti Sn Ti Sn O O", "tags": "111100101001000000000101111000010101001010100010101100110001111111110011222122222111221121121212111112121112121222121121221212121221122121112122111111111111111111111111", "positions_angstrom": [[7.044, 4.753, 8.921], [8.213, 0.064, 12.744], [1.08, 0.931, 11.532], [1.166, 10.155, 12.52], [0.617, 8.298, 5.618], [5.634, 7.336, 8.299], [5.314, 4.021, 11.185], [6.863, 6.361, 8.749], [0.884, 8.79, 13.292], [8.092, 10.269, 7.695], [0.619, 5.64, 5.754], [4.997, 8.143, 9.548], [3.835, 1.949, 5.128], [0.667, 4.243, 6.584], [4.625, 6.351, 7.473], [8.202, 0.136, 6.1], [4.425, 3.103, 7.37], [7.179, 9.641, 5.288], [0.771, 4.534, 8.183], [8.822, 2.155, 8.329], [4.677, 1.736, 8.208], [5.731, 4.058, 9.598], [8.435, 2.931, 6.962], [2.465, 8.949, 9.526], [6.604, 4.611, 11.98], [3.034, 6.199, 11.56], [3.854, 1.439, 11.061], [1.352, 7.004, 6.214], [7.817, 1.752, 5.977], [5.42, 7.312, 5.127], [9.778, 3.491, 6.262], [10.279, 8.856, 10.045], [3.579, 0.453, 5.771], [7.749, 2.441, 11.652], [2.006, 3.444, 6.152], [3.82, 8.848, 10.413], [9.753, 10.49, 5.62], [1.272, 7.04, 7.848], [4.159, 5.076, 11.396], [5.799, 8.831, 5.693], [4.189, 10.317, 11.066], [2.869, 7.014, 5.666], [2.438, 1.76, 11.806], [7.788, 0.97, 8.743], [6.238, 1.427, 8.532], [0.658, 9.84, 6.116], [8.254, 4.442, 9.945], [2.009, 0.063, 5.561], [10.208, 6.325, 9.92], [0.725, 9.852, 7.725], [8.194, 0.414, 10.191], [10.147, 1.608, 11.789], [3.978, 0.544, 7.349], [3.627, 3.347, 5.974], [10.018, 7.542, 10.97], [1.091, 0.573, 9.965], [5.976, 8.555, 7.286], [4.214, 4.76, 5.375], [7.401, 4.099, 7.485], [7.475, 5.505, 14.561], [8.692, 7.325, 11.9], [3.763, 1.855, 9.516], [8.044, 4.011, 11.493], [1.01, 5.923, 9.036], [8.611, 1.11, 11.586], [4.921, 2.506, 11.673], [1.009, 9.621, 9.276], [2.183, 6.803, 16.287], [4.566, 9.791, 5.21], [4.319, 6.324, 5.87], [9.486, 1.276, 15.083], [2.151, 5.925, 10.198], [7.128, 3.69, 22.214], [9.715, 1.936, 23.312], [4.465, 8.939, 23.305], [2.806, 3.671, 18.394], [9.718, 8.936, 23.31], [8.568, 0.19, 23.738], [5.719, 5.437, 21.729], [2.997, 5.439, 21.924], [1.881, 3.69, 22.216], [5.496, 5.331, 19.525], [2.607, 6.035, 13.12], [0.29, 1.901, 19.695], [9.714, 5.435, 23.311], [5.759, 3.692, 23.688], [4.281, -0.055, 16.294], [6.807, 9.266, 18.085], [0.509, 7.192, 23.678], [6.911, 1.906, 18.173], [4.032, 2.11, 17.969], [1.882, 7.19, 22.208], [1.248, 5.377, 18.218], [8.567, 3.69, 23.74], [4.292, 7.084, 19.964], [0.508, 3.685, 23.686], [9.461, 1.747, 17.961], [1.603, 0.202, 20.051], [2.869, 7.054, 18.451], [3.058, 0.308, 17.748], [4.356, 8.351, 17.837], [7.13, 7.184, 22.21], [1.276, 0.18, 16.308], [2.994, 1.942, 21.928], [9.539, 0.235, 20.049], [1.662, 3.582, 20.084], [4.292, 5.167, 15.185], [0.47, 1.932, 21.73], [5.416, 1.916, 19.549], [8.249, 5.435, 21.918], [6.857, 7.16, 19.768], [5.716, 1.948, 21.729], [7.132, 0.189, 22.21], [2.994, 8.94, 21.917], [0.321, 9.082, 19.634], [5.758, 0.191, 23.677], [8.123, 0.281, 18.599], [5.436, 8.805, 19.612], [8.568, 7.182, 23.738], [1.542, 1.945, 18.067], [8.244, 1.941, 21.923], [3.318, 7.193, 23.735], [9.444, 9.292, 17.963], [4.465, 1.941, 23.314], [6.448, 4.702, 17.61], [1.879, 0.189, 22.21], [9.572, 7.449, 19.817], [3.318, 0.188, 23.736], [6.812, 7.281, 16.676], [0.467, 8.94, 21.724], [5.759, 7.19, 23.681], [8.32, 7.514, 18.126], [8.193, 3.62, 18.219], [3.318, 3.693, 23.745], [4.467, 5.44, 23.314], [10.428, 5.562, 19.734], [5.717, 8.935, 21.722], [6.797, 0.206, 20.147], [7.257, 9.838, 15.433], [6.89, 3.773, 20.017], [0.474, 5.435, 21.731], [3.928, 5.375, 18.067], [0.508, 0.184, 23.684], [8.241, 8.937, 21.928], [0.657, 7.651, 12.167], [4.793, 7.701, 14.938], [4.347, 0.064, 19.395], [1.992, 8.448, 14.42], [10.05, 7.195, 16.786], [1.73, 8.859, 18.038], [9.534, 3.852, 16.57], [0.288, 2.09, 16.359], [1.57, 7.203, 20.065], [6.048, 5.654, 15.863], [3.542, 7.753, 11.572], [9.272, 4.477, 12.388], [4.331, 3.674, 19.863], [0.431, 5.339, 16.278], [0.845, 8.66, 16.164], [1.628, 3.651, 16.179], [8.822, 5.576, 18.41], [10.61, 6.009, 14.449], [8.656, -0.159, 14.465], [8.955, 6.065, 13.46], [3.301, 6.66, 14.704], [5.618, 8.983, 16.267], [10.072, 8.998, 14.352], [9.608, 3.624, 19.735]]}, "run_times": ["melt and quench of 2 cells with the learned potential PET-MAD, 64 runs (168 atoms): 2,033 to 5,583 s each on 4 vCPUs (AMD EPYC, Intel Xeon).", "r²SCAN relaxation, 127 runs (168 atoms): 109 to 1,089 s each on 16 vCPUs (AMD EPYC, Intel Xeon).", "HSE06 single point, 3 runs (168 atoms): 490 to 1,494 s each on 16 vCPUs (AMD EPYC, Intel Xeon)."]}